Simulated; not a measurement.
{"formula": "Cu2Mg2(PO4)2(OH)2·5H2O", "space_group": "C2/c", "property": "refractive index and optical absorption", "method": {"name": "r²SCAN+rVV10 by independent particles, moved to HSE06's gap, without excitons, local fields, phonons or spin–orbit coupling", "program": "dft", "known_error": "We have no test on magnets, and in our tests on 54 other crystals with direct gaps over 1.2 eV, it missed the refractive index measured below the gap by 3% on average."}, "notes": ["The onsets share the error of HSE06's gap. In our tests on nine magnetic oxides of copper, HSE06's gap was always wider than the measured one, by 1.4 eV on average.", "Coordinates of k are in the reciprocal axes of the conventional cell.", "The remaining notes are on the crystal's structure and ground state.", "Without a U, the gap in r²SCAN+rVV10 of a compound with moments on an open d shell can be several times too narrow.", "r²SCAN+rVV10 can choose the wrong magnetic order, or give one to a crystal that really has none."], "caution": "Some of these results are doubtful; see the notes after them.", "structure": {"cell": {"a": 22.185, "b": 5.006, "c": 10.439, "beta": 100.1}, "sites": [["Cu", "8f", 0.246, 0.149, 0.3682], ["Mg", "8f", 0.1204, 0.1578, 0.466], ["H", "8f", 0.005, 0.2157, 0.0668], ["H", "8f", 0.0195, 0.4477, 0.3589], ["H", "8f", 0.0368, 0.1894, 0.7681], ["H", "8f", 0.0943, 0.0679, 0.1689], ["H", "8f", 0.1047, 0.3176, 0.0877], ["H", "8f", 0.2297, 0.1046, 0.07], ["P", "8f", 0.1552, 0.3238, 0.7734], ["O", "4e", 0, 0.6994, 0.25], ["O", "8f", 0.0328, 0.2882, 0.4113], ["O", "8f", 0.0865, 0.135, 0.0786], ["O", "8f", 0.1142, 0.1036, 0.813], ["O", "8f", 0.1359, 0.3943, 0.6293], ["O", "8f", 0.1579, 0.4307, 0.3588], ["O", "8f", 0.2135, 0.0543, 0.5224], ["O", "8f", 0.2231, 0.2045, 0.7855]], "relaxed_in": "r²SCAN+rVV10", "starting_structure": "a calculated one from the Materials Project"}, "values": {"refractive_index_at_long_wavelengths": 1.59, "electronic_permittivity": 2.52, "refractive_index_at_589_nm": 1.6, "refractive_index_at_589_nm_by_polarisation": {"nearly perpendicular to the bc plane": 1.58, "along b": 1.62, "at 10° from c": 1.62}, "birefringence_at_long_wavelengths": 0.037, "birefringence_at_589_nm": 0.045, "abbe_number": 50, "onset_of_direct_absorption_at_1_per_μm_eV": 4.36, "onset_above_band_gap_eV": 0.0, "onset_of_direct_absorption_at_10_per_μm_eV": 4.58, "direct_absorption_at_589_nm_per_μm": 0, "efficiency_of_an_ideal_solar_cell_0.5_μm_thick_by_direct_absorption_percent": 0.0}, "measured": ["Measured: refractive index 1.62 (nissonite, at 589 nm, middle principal value).", "Measured: refractive index 1.621 (nissonite, at 589 nm, greatest principal value).", "Measured: refractive index 1.584 (nissonite, at 589 nm, least principal value)."], "ground_state": {"method": "r²SCAN+rVV10", "program": "dft", "energy_above_hull_meV_per_atom": 1, "magnetic_order": "antiferromagnetic"}, "notes_on_the_results": {"notes": ["Every transition is moved up by 2.64 eV, which makes the least direct gap 4.36 eV, as in HSE06. That is also its band gap.", "The transition across r²SCAN+rVV10's least direct gap, at the zone-boundary point k = (0.5, 0.5, −0.5), is weak: its Kane energy 2|p|²/m is 0.04 eV, as a mean over polarisations. No transition at that point up to 3.0 eV higher has a mean Kane energy of 1 eV.", "Some polarisation reaches 1 per μm at 4.36 eV, and at 4.58 eV all of them do, a spread of 0.23 eV. The first polarisation lies along b and the last perpendicular to the bc plane, 90° apart.", "Up to 11 eV, the mean ε₂, smoothed by 0.1 eV, has peaks of 0.63 at 4.7 eV, 0.70 at 6.0 eV, 0.64 at 6.9 eV and 0.37 at 8.5 eV.", "The shift exceeds the gap that it corrects, so the strength of the absorption near the edge is uncertain. Where that absorption is strong, the index is uncertain too, even at long wavelengths. In a magnet one shift for all transitions is crude, and those within an ion's own shell, which colour many such crystals, are missing. Local fields would lower the index and the absorption most for light polarised perpendicular to its layers. In our tests on four layered semiconductors, that index less the one within the layers was 0.2 to 0.6 too high, so a large birefringence may be half the real one, and a small one many times too small or of the wrong sign.", "The remaining notes are on the crystal's structure and ground state.", "The crystal's relaxation began in space group Cc with 66 atoms in the primitive cell, and ended within 0.03 Å of the higher symmetry of space group C2/c."]}, "run_times": {"this_property": ["HSE06 single point with band energies (66 atoms, 15 k-points, bands at 6 k-points, spin-polarised): 2.2 min on 32 vCPUs (AMD EPYC).", "r²SCAN+rVV10 single point with independent-particle optics (66 atoms, 80 k-points, 317 bands, k·p interpolation between the k-points, spin-polarised): 7.0 min on 16 vCPUs (AMD EPYC).", "r²SCAN+rVV10 single point with independent-particle optics (66 atoms, 80 k-points, 1 k-point for the optics, 83 empty bands, spin-polarised): 5.2 min on 16 vCPUs (AMD EPYC).", "Together these used 4.4 vCPU-hours."]}}